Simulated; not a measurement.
{"material": "Pt(111) on SnO₂(100) (rutile structure)", "family": "metal films on oxides and halides", "design": {"metal": "Pt(111)", "substrate": "SnO2(100)"}, "interface": "Pt(111) on SnO₂(100) (rutile structure)", "metal_structure": "fcc", "model": "A clean film on a clean face, at 0 K. It is strained to a common cell with at least six of its atoms to a layer, and never to a smaller one or a multiple of that, even where the two lattices match, so it usually meets the face at many different sites. The work of adhesion is the work to part them, or twice the metal's surface energy if that is less. The contact angle follows from it by the Young–Dupré equation.", "method": "r²SCAN+rVV10 with PAW at 450 eV, in the DFT code. The learned potential PET-MAD searched for the face's reconstruction and the film's placing, and DFT relaxed the lowest that it found, with the ceramic's lower half held and the film's outer layers rigid. There is no dipole correction. Each material's crystal and surface energy, and an insulator's band edges, were calculated once beforehand, and aren't among this design's timed runs.", "check_against_measurements": {"summary": "The work of adhesion was compared with published wetting, mostly read at second hand (Harding 1970, Ogino 1973, Li 1992, Gladkikh 2015, and others). Nearly all is of liquid drops, whose works were divided by 0.78, the median ratio of the liquids' measured tensions to the calculated surface energies. On 46 pairs, changes were 0.73 J/m² off, against 0.84 for predicting none, but changes of substrate alone were no better than predicting none, and Fe, Co and Ni on silica came out about 1 J/m² too low. So the least change is supported only for a change of metal. A single contact angle, fitted to all pairs, does better, at 0.60. Pairs that reacted in the laboratory were left out, though some are allowed here, such as Ti on MgO. The angle was not scored, and the height and the barrier are unchecked. Three pairs that were found later, on Y₂O₃ and BaTiO₃, were missed by 0.4 to 0.6 J/m², and leave those figures nearly as they are. Only 16 of the listed crystals were compared, so the rest are unchecked, as are films of Sb, Bi and compounds.", "properties": {"work of adhesion": {"bar": "missed, with an error in a change of 0.73 J/m² where at most 0.45 was allowed, and 73% of signs right where 80% were needed", "least_change_taken_as_resolved": "0.8 J/m²"}}, "failed": {"a work of adhesion's change between two substrates": "an error in a change of 0.68 J/m², against a bar of 0.45 and 0.60 for predicting no change"}}, "warnings": ["A barrier below about 1 eV may be no barrier at all, since r²SCAN's Fermi level stops near its own conduction edge, which lies up to 0.8 eV below HSE06's."], "work_of_adhesion_J_per_m2": 1.39, "work_to_part_J_per_m2": 1.39, "work_to_part_before_sides_relax_J_per_m2": 2.43, "work_to_part_by_PET_MAD_J_per_m2": 0.82, "contact_angle_degrees": 110, "metal_surface_energy_J_per_m2": 2.1, "ceramic_surface_energy_mean_of_both_faces_J_per_m2": 1.69, "first_layer_above_highest_ceramic_atom_angstrom": 1.85, "first_layer_to_nearest_ceramic_atom": {"Pt–O": {"least_angstrom": 2.02, "mean_angstrom": 2.61}, "Pt–Sn": {"least_angstrom": 2.71, "mean_angstrom": 3.0}}, "area_angstrom2": 91.0, "film_principal_strains": [-0.0127, -0.0129], "angle_as_laid_between_film_shortest_in_plane_bond_and_face_shortest_repeat_degrees": 0.0, "k_mesh": [5, 2, 1], "electron_barrier_with_HSE06_edges_eV": 0.49, "ceramic_HSE06_gap_on_its_mesh_eV": 2.92, "barrier_range_over_the_middle_atoms_eV": 0.28, "barrier_definition": "The bulk's HSE06 conduction edge, lined up on the electrostatic potential at the slab's middle atoms, less the slab's r²SCAN+rVV10 Fermi level. The range is the span of those atoms' line-ups. That span is between single sites of a thin, relaxed slab, and isn't the mean's error. In 101 test designs the innermost atoms alone moved the mean by at most about 0.25 eV.", "bulk_HSE06_and_r2SCAN_edges_seconds_on_16_CPUs": 33, "structure_relaxed_by_PET_MAD": {"cell_angstrom": [[-4.746, 0.0, 0.0], [0.0, -19.185, 0.0], [0.0, 0.0, 28.833]], "elements": ["O", "O", "O", "O", "O", "O", "Sn", "Sn", "Sn", "Sn", "Sn", "Sn", "O", "O", "O", "O", "O", "O", "O", "O", "O", "O", "O", "O", "Sn", "Sn", "Sn", "Sn", "Sn", "Sn", "O", "O", "O", "O", "O", "O", "O", "O", "O", "O", "O", "O", "Sn", "Sn", "Sn", "Sn", "Sn", "Sn", "O", "O", "O", "O", "O", "O", "O", "O", "O", "O", "O", "O", "Sn", "Sn", "Sn", "Sn", "Sn", "Sn", "O", "O", "O", "O", "O", "O", "Pt", "Pt", "Pt", "Pt", "Pt", "Pt", "Pt", "Pt", "Pt", "Pt", "Pt", "Pt", "Pt", "Pt", "Pt", "Pt", "Pt", "Pt", "Pt", "Pt", "Pt", "Pt", "Pt", "Pt", "Pt", "Pt", "Pt", "Pt", "Pt", "Pt", "Pt", "Pt", "Pt", "Pt", "Pt", "Pt", "Pt", "Pt", "Pt", "Pt", "Pt", "Pt", "Pt", "Pt", "Pt", "Pt", "Pt", "Pt", "Pt", "Pt", "Pt", "Pt", "Pt", "Pt", "Pt", "Pt"], "positions_angstrom": [[-4.074, -14.388, 5.5], [-4.074, -11.191, 5.5], [-4.074, -7.993, 5.5], [-4.074, -4.796, 5.5], [-4.074, -1.598, 5.5], [-4.074, -17.586, 5.5], [-4.683, -15.987, 6.531], [-4.683, -12.789, 6.531], [-4.683, -9.592, 6.531], [-4.683, -6.394, 6.531], [-4.683, -3.197, 6.531], [-4.683, -19.184, 6.531], [-1.045, -14.388, 7.392], [-1.045, -11.191, 7.392], [-1.045, -7.993, 7.392], [-1.045, -4.796, 7.392], [-1.045, -1.598, 7.392], [-1.045, -17.586, 7.392], [-3.343, -15.987, 8.046], [-3.343, -12.79, 8.046], [-3.343, -9.592, 8.046], [-3.343, -6.395, 8.046], [-3.343, -3.197, 8.046], [-3.343, 0.0, 8.046], [-2.374, -14.388, 8.936], [-2.374, -11.191, 8.936], [-2.374, -7.994, 8.936], [-2.374, -4.796, 8.936], [-2.374, -1.599, 8.936], [-2.374, -17.586, 8.936], [-1.451, -15.987, 9.857], [-1.451, -12.79, 9.857], [-1.451, -9.592, 9.857], [-1.451, -6.395, 9.857], [-1.451, -3.197, 9.857], [-1.451, 0.0, 9.857], [-3.803, -14.391, 10.427], [-3.792, -11.181, 10.472], [-3.811, -7.995, 10.477], [-3.793, -4.803, 10.458], [-3.804, -1.593, 10.422], [-3.807, -17.587, 10.416], [-0.016, -15.999, 11.308], [-0.018, -12.804, 11.323], [-0.007, -9.592, 11.386], [-0.008, -6.393, 11.375], [-0.014, -3.183, 11.314], [-0.017, 0.006, 11.309], [-0.998, -14.415, 12.152], [-0.978, -11.214, 12.215], [-0.952, -7.993, 12.317], [-0.983, -4.768, 12.185], [-0.999, -1.578, 12.15], [-1.001, -17.59, 12.15], [-3.345, -16.021, 12.818], [-3.344, -12.844, 12.842], [-3.34, -9.582, 12.976], [-3.319, -6.39, 12.93], [-3.345, -3.146, 12.832], [-3.344, 0.018, 12.817], [-2.357, -14.461, 13.691], [-2.371, -11.27, 13.728], [-2.293, -7.974, 13.887], [-2.362, -4.716, 13.705], [-2.354, -1.543, 13.692], [-2.353, -17.596, 13.698], [-1.126, -16.053, 14.364], [-1.141, -12.95, 14.38], [-1.21, -9.779, 14.542], [-1.133, -6.178, 14.472], [-1.136, -3.062, 14.37], [-1.123, 0.038, 14.366], [-8.023, -1.283, 16.244], [-5.646, 0.13, 16.367], [-8.015, -4.065, 16.24], [-5.633, -2.689, 16.348], [-8.013, -6.768, 16.379], [-5.613, -5.427, 16.393], [-8.033, -9.403, 16.558], [-5.613, -8.058, 16.636], [-8.024, -12.052, 16.251], [-5.632, -10.703, 16.435], [-8.029, -14.809, 16.236], [-5.64, -13.418, 16.348], [-8.028, -17.634, 16.253], [-5.648, -16.216, 16.363], [-4.965, -1.213, 18.663], [-7.345, 0.17, 18.712], [-4.958, -3.943, 18.673], [-7.341, -2.565, 18.716], [-4.923, -6.64, 18.833], [-7.321, -5.277, 18.743], [-4.936, -9.438, 18.868], [-7.317, -8.027, 18.839], [-4.962, -12.152, 18.682], [-7.326, -10.829, 18.796], [-4.968, -14.881, 18.664], [-7.346, -13.541, 18.718], [-4.968, -17.638, 18.663], [-7.346, -16.265, 18.711], [-6.567, -1.188, 21.067], [-4.194, 0.182, 21.067], [-6.567, -3.928, 21.067], [-4.194, -2.558, 21.067], [-6.567, -6.669, 21.067], [-4.194, -5.299, 21.067], [-6.567, -9.41, 21.067], [-4.194, -8.04, 21.067], [-6.567, -12.15, 21.067], [-4.194, -10.78, 21.067], [-6.567, -14.891, 21.067], [-4.194, -13.521, 21.067], [-6.567, -17.632, 21.067], [-4.194, -16.262, 21.067], [-8.149, -1.188, 23.333], [-5.776, 0.182, 23.333], [-8.149, -3.928, 23.333], [-5.776, -2.558, 23.333], [-8.149, -6.669, 23.333], [-5.776, -5.299, 23.333], [-8.149, -9.41, 23.333], [-5.776, -8.04, 23.333], [-8.149, -12.15, 23.333], [-5.776, -10.78, 23.333], [-8.149, -14.891, 23.333], [-5.776, -13.521, 23.333], [-8.149, -17.632, 23.333], [-5.776, -16.261, 23.333]]}, "structure_relaxed_by_DFT": {"cell_angstrom": [[-4.746, 0.0, 0.0], [0.0, -19.185, 0.0], [0.0, 0.0, 28.833]], "elements": ["O", "O", "O", "O", "O", "O", "Sn", "Sn", "Sn", "Sn", "Sn", "Sn", "O", "O", "O", "O", "O", "O", "O", "O", "O", "O", "O", "O", "Sn", "Sn", "Sn", "Sn", "Sn", "Sn", "O", "O", "O", "O", "O", "O", "O", "O", "O", "O", "O", "O", "Sn", "Sn", "Sn", "Sn", "Sn", "Sn", "O", "O", "O", "O", "O", "O", "O", "O", "O", "O", "O", "O", "Sn", "Sn", "Sn", "Sn", "Sn", "Sn", "O", "O", "O", "O", "O", "O", "Pt", "Pt", "Pt", "Pt", "Pt", "Pt", "Pt", "Pt", "Pt", "Pt", "Pt", "Pt", "Pt", "Pt", "Pt", "Pt", "Pt", "Pt", "Pt", "Pt", "Pt", "Pt", "Pt", "Pt", "Pt", "Pt", "Pt", "Pt", "Pt", "Pt", "Pt", "Pt", "Pt", "Pt", "Pt", "Pt", "Pt", "Pt", "Pt", "Pt", "Pt", "Pt", "Pt", "Pt", "Pt", "Pt", "Pt", "Pt", "Pt", "Pt", "Pt", "Pt", "Pt", "Pt", "Pt", "Pt"], "positions_angstrom": [[-4.074, -14.388, 5.5], [-4.074, -11.191, 5.5], [-4.074, -7.993, 5.5], [-4.074, -4.796, 5.5], [-4.074, -1.598, 5.5], [-4.074, -17.586, 5.5], [-4.683, -15.987, 6.531], [-4.683, -12.789, 6.531], [-4.683, -9.592, 6.531], [-4.683, -6.394, 6.531], [-4.683, -3.197, 6.531], [-4.683, -19.184, 6.531], [-1.045, -14.388, 7.392], [-1.045, -11.191, 7.392], [-1.045, -7.993, 7.392], [-1.045, -4.796, 7.392], [-1.045, -1.598, 7.392], [-1.045, -17.586, 7.392], [-3.343, -15.987, 8.046], [-3.343, -12.79, 8.046], [-3.343, -9.592, 8.046], [-3.343, -6.395, 8.046], [-3.343, -3.197, 8.046], [-3.343, 0.0, 8.046], [-2.374, -14.388, 8.936], [-2.374, -11.191, 8.936], [-2.374, -7.994, 8.936], [-2.374, -4.796, 8.936], [-2.374, -1.599, 8.936], [-2.374, -17.586, 8.936], [-1.451, -15.987, 9.857], [-1.451, -12.79, 9.857], [-1.451, -9.592, 9.857], [-1.451, -6.395, 9.857], [-1.451, -3.197, 9.857], [-1.451, 0.0, 9.857], [-3.803, -14.394, 10.408], [-3.794, -11.184, 10.447], [-3.815, -7.996, 10.453], [-3.795, -4.802, 10.436], [-3.804, -1.593, 10.404], [-3.806, -17.587, 10.4], [-0.013, -15.998, 11.3], [-0.01, -12.806, 11.312], [-0.003, -9.593, 11.374], [-0.004, -6.392, 11.365], [-0.008, -3.182, 11.304], [-0.014, 0.006, 11.3], [-1.003, -14.414, 12.125], [-0.983, -11.217, 12.177], [-0.956, -7.993, 12.294], [-0.99, -4.766, 12.151], [-1.004, -1.579, 12.121], [-1.009, -17.59, 12.122], [-3.354, -16.018, 12.814], [-3.345, -12.841, 12.831], [-3.331, -9.588, 12.941], [-3.316, -6.387, 12.904], [-3.348, -3.148, 12.824], [-3.354, 0.018, 12.813], [-2.349, -14.46, 13.685], [-2.35, -11.273, 13.712], [-2.296, -7.976, 13.862], [-2.347, -4.713, 13.694], [-2.348, -1.542, 13.684], [-2.351, -17.596, 13.69], [-1.111, -16.054, 14.322], [-1.115, -12.951, 14.337], [-1.154, -9.779, 14.47], [-1.097, -6.18, 14.411], [-1.112, -3.058, 14.326], [-1.11, 0.039, 14.321], [-8.01, -1.272, 16.237], [-5.628, 0.143, 16.325], [-8.001, -4.049, 16.222], [-5.621, -2.663, 16.31], [-8.01, -6.753, 16.315], [-5.606, -5.404, 16.347], [-8.033, -9.392, 16.442], [-5.614, -8.047, 16.548], [-8.009, -12.057, 16.222], [-5.622, -10.708, 16.387], [-8.013, -14.814, 16.233], [-5.623, -13.435, 16.31], [-8.013, -17.632, 16.244], [-5.63, -16.227, 16.323], [-4.979, -1.216, 18.613], [-7.364, 0.17, 18.645], [-4.96, -3.956, 18.616], [-7.353, -2.574, 18.646], [-4.93, -6.654, 18.746], [-7.327, -5.295, 18.658], [-4.948, -9.425, 18.774], [-7.326, -8.033, 18.731], [-4.962, -12.134, 18.626], [-7.334, -10.806, 18.694], [-4.98, -14.87, 18.612], [-7.352, -13.522, 18.646], [-4.985, -17.634, 18.614], [-7.366, -16.259, 18.645], [-6.602, -1.191, 20.97], [-4.229, 0.179, 20.97], [-6.602, -3.932, 20.97], [-4.229, -2.562, 20.97], [-6.602, -6.673, 20.97], [-4.229, -5.302, 20.97], [-6.602, -9.413, 20.97], [-4.229, -8.043, 20.97], [-6.602, -12.154, 20.97], [-4.229, -10.784, 20.97], [-6.602, -14.895, 20.97], [-4.229, -13.524, 20.97], [-6.602, -17.635, 20.97], [-4.229, -16.265, 20.97], [-8.184, -1.191, 23.236], [-5.811, 0.179, 23.236], [-8.184, -3.932, 23.236], [-5.811, -2.562, 23.236], [-8.184, -6.673, 23.236], [-5.811, -5.302, 23.236], [-8.184, -9.413, 23.236], [-5.811, -8.043, 23.236], [-8.184, -12.154, 23.236], [-5.811, -10.784, 23.236], [-8.184, -14.895, 23.236], [-5.811, -13.524, 23.236], [-8.184, -17.635, 23.236], [-5.811, -16.265, 23.236]]}, "run_times": ["search of a film's placings with PET-MAD (128 atoms): 144 s on 16 vCPUs (AMD EPYC).", "r²SCAN+rVV10 relaxation of a slab, 5 runs (56 to 128 atoms): 126 to 398 s each on 16 vCPUs (AMD EPYC, Intel Xeon).", "r²SCAN+rVV10 levels of a slab (128 atoms): 133 s on 16 vCPUs (Intel Xeon)."]}